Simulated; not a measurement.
{"formula": "PdF4", "space_group": "Fdd2", "property": "surface energy and band edges", "of": {"face": "(1 0 1)", "terminations": ["F, with F at 1.01 Å, F at 1.11 Å and Pd at 1.63 Å beneath it as cut", "F, with Pd at 0.71 Å beneath it as cut"]}, "method": {"name": "r²SCAN on a slab", "program": "dft"}, "notes": ["The cut parts a slightly buckled plane of atoms, and a face that ends in the whole plane can have very different values.", "The cut breaks 3.9 Pd–F (2.02 Å) bonds per nm², for the two new faces together.", "The slab's two sides differ, so its energy and stress are their means, and any pair of numbers is in the order of the terminations.", "The slab is bare and stoichiometric. A learned potential (PET-OMat) chose its cut.", "The remaining notes are on the crystal's structure and ground state.", "In our tests on compounds of Rh, Ir, Pd, Pt or Au with oxygen or a halogen, the gap in r²SCAN was typically 30 to 50% narrower than HSE06's, which may itself be too wide."], "caution": "Some of these results are doubtful; see the notes after them.", "values": {"mean_surface_energy_J_per_m2": null, "ionisation_energy_eV": null, "electron_affinity_eV": null}, "structure": {"cell": {"a": 9.16, "b": 9.426, "c": 5.794}, "sites": [["Pd", "8a", 0, 0, 0], ["F", "16b", 0.1132, 0.0895, 0.7807], ["F", "16b", 0.1144, 0.0915, 0.2589]], "relaxed_in": "r²SCAN", "starting_structure": "a measured one from the Crystallography Open Database", "slab": {"atoms": 80, "thickness_A": 19.6, "surface_cell": {"a": 5.42, "b": 9.43, "gamma": 90.0}}}, "ground_state": {"method": "r²SCAN", "program": "dft", "energy_above_hull_meV_per_atom": 0, "magnetic_order": "none"}, "notes_on_the_results": {"notes": ["As cut, the slab has an electric field inside, from a polar cut or from charge that passes between its sides, and it wasn't relaxed. Another termination of this face needn't have one. Such a field tilts a slab's levels, and makes its energy depend on its thickness. So its figures are unreliable, and none is given as a value."], "on_the_method": {"known_error": "None applies, since it gives no value."}}, "run_times": {"this_property": ["The learned potential PET-OMat, first guess at the structure, which DFT may not use (10 atoms): 9 s on 4 vCPUs (Intel Xeon).", "The learned potential PET-OMat, screening and relaxations of candidate slabs, 4 runs (at most 128 atoms): from 68 s (1 face) to 6.5 min (13 faces) on 16 vCPUs (Intel Xeon), summing to 11 min.", "r²SCAN single point, 9 runs: from 28 s (30 atoms, 36 k-points, cell with vacuum) to 5.0 min (80 atoms, 60 k-points, cell with vacuum) on 16 vCPUs (AMD EPYC), summing to 15 min.", "r²SCAN single point, 5 runs: from 16 s (10 atoms, 120 k-points) to 25 s (30 atoms, 9 k-points, cell with vacuum) on 4 vCPUs (AMD EPYC), summing to 1.7 min.", "r²SCAN relaxation in a fixed cell, 3 runs (cell with vacuum): from 17 s (30 atoms, 9 k-points, 6 steps) to 96 s (50 atoms, 25 k-points, 7 steps) on 16 vCPUs (AMD EPYC), summing to 2.2 min.", "r²SCAN single point with band energies (50 atoms, 36 k-points, bands at 38 k-points, cell with vacuum): 2.0 min on 16 vCPUs (AMD EPYC).", "r²SCAN single point with band energies, 2 runs (10 atoms, bands at 1 k-point): 10 s (4×4×4 k-mesh) and 13 s (5×5×5 k-mesh) on 4 vCPUs (AMD EPYC).", "HSE06 single point with band energies (10 atoms, 5×5×5 k-mesh, bands at 3 k-points): 24 s on 16 vCPUs (AMD EPYC).", "HSE06 single point (30 atoms, 9 k-points, cell with vacuum): 4.3 min on 16 vCPUs (AMD EPYC).", "Together these used 9.6 vCPU-hours.", "These runs were for 4 cuts of its faces together."]}}